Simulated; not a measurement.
{"formula": "Sc4PtCu2Zn", "space_group": "R-3m", "property": "electric field gradients and quadrupole couplings", "method": {"name": "r²SCAN", "program": "dft", "known_error": "These runs use's own PAW data, which differ from the ground state's."}, "notes": ["The gradients are for atoms at rest. Vzz is the tensor's principal value of largest size. A coupling is the size of eQVzz/h, for the isotope's tabulated quadrupole moment Q (Stone, IAEA, INDC(NDS)-0833, 2021). A site's number counts its element's sites in the structure's order.", "Spin–orbit coupling is left out, which can move the gradients at and beside Pt. In our tests it moved some heavy elements' by next to nothing, and Bi's in Bi₂Se₃ by over half.", "We haven't compared a gradient at Pt with measurement, so the known error doesn't cover it."], "caution": "Some of these results are doubtful; see the notes after them.", "values": {"sites": {"Sc1": {"Vzz_1e21_V_per_m2": -0.93, "asymmetry": 0.0, "isotope": "45Sc", "quadrupole_coupling_size_MHz": 4.95, "highest_NQR_line_MHz": 1.06}, "Sc2": {"Vzz_1e21_V_per_m2": 0.81, "asymmetry": 0.0, "isotope": "45Sc", "quadrupole_coupling_size_MHz": 4.33, "highest_NQR_line_MHz": 0.928}, "Pt": {"Vzz_1e21_V_per_m2": 0.86, "asymmetry": 0.0, "Vzz_axis": "along c (towards a neighbouring Sc)"}, "Cu": {"Vzz_1e21_V_per_m2": 0.5, "asymmetry": 0.0, "isotope": "63Cu", "quadrupole_coupling_size_MHz": 2.65, "highest_NQR_line_MHz": 1.33}, "Zn": {"Vzz_1e21_V_per_m2": -1.36, "asymmetry": 0.0, "isotope": "67Zn", "quadrupole_coupling_size_MHz": 4.0, "highest_NQR_line_MHz": 1.2}}}, "structure": {"cell": {"a": 4.622, "c": 22.725}, "sites": [["Sc", "6c", 0, 0, 0.1228], ["Sc", "6c", 0, 0, 0.3734], ["Pt", "3a", 0, 0, 0], ["Cu", "6c", 0, 0, 0.2447], ["Zn", "3b", 0, 0, 0.5]], "relaxed_in": "r²SCAN", "starting_structure": "a calculated one from the Alexandria database"}, "ground_state": {"method": "r²SCAN", "program": "dft", "energy_above_hull_meV_per_atom": 0, "magnetic_order": "none"}, "notes_on_the_results": {"notes": ["By Löwdin's projections in the DFT code, Pt's d orbitals hold 9.01 electrons, and dxy + dx²−y² − (dxz + dyz)/2 − dz² is 0.00, with z along the axis of Vzz. These counts move charge from anions to cations, so they compare only between sites with like neighbours, and to about 0.03 electron. A positive imbalance makes Vzz more positive, but uneven p orbitals, which aren't counted, often outweigh it.", "The gradient at Pt is what is left of large parts that cancel.", "At Sc1, Sc2, Cu and Zn, a coarser mesh of k-points may change the gradient by up to a quarter, or by 0.04 × 10²¹ V/m² where it is small."]}, "run_times": {"this_property": ["r²SCAN single point with electric field gradients (8 atoms, 2,916 k-points): 2.1 min on 4 vCPUs (Intel Xeon).", "r²SCAN single point with electric field gradients on a coarser k-mesh as a check (8 atoms, 1,372 k-points): 54 s on 4 vCPUs (Intel Xeon).", "r²SCAN single point (8 atoms, 784 k-points): 21 s on 4 vCPUs (AMD EPYC).", "Together these used 13 vCPU-minutes."]}}